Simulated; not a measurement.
{"property": "migration barrier of a dopant or an impurity", "host": "Si2N2O", "host_structure": "orthorhombic", "guest": "Zn", "defect": "interstitial Zn", "charge": 0, "unpaired_electrons": 0, "choice_of_charge": "A rough first look in r²SCAN tried the charges +2 and 0. This one was taken as the lowest of those over part of the gap. It needn't be the stable one at a given Fermi level.", "definition": "The highest point of the lowest path that was found on which the guest can travel without end in at least one direction, counted from the defect's lowest form (a form is a relaxed local minimum), at a fixed charge and spin. As for diffusion in equilibrium, the path needn't pass through that form, though a guest that starts there has to get out of it first. The guest may take a host atom's site while that atom stays beside it (within 3.3 Å for the lowest form, unless the path has a lower one, and about 4.7 Å on the way, or 0.3 Å more in the larger cell). It leaves out the energy to form the defect, and any trapping at others.", "method": "Plane-wave PAW DFT in our DFT code, on the host's r²SCAN lattice, with the supercell fixed and all atoms free. Forms were relaxed from many starts and joined by climbing-image elastic bands, in r²SCAN at 420 eV, in 80 sites with one mean-value k-point. The search then went on from its low forms and hops in 240 sites with the Γ point. In all it took 92 relaxations and 45 bands in r²SCAN. r²SCAN's barrier is from single points on the deciding structures, at 520 eV with one mean-value k-point. HSE06's adds to each of those the change from r²SCAN to HSE06 in the 80-site cell, where both relaxed the forms and the bands. HSE06 had no search of its own. The barrier has no spin polarisation. Single points at 420 eV, with the searches' k-points, then tested the lowest form and the highest saddle against r²SCAN's triplet and, if that lay under 2.5 eV above, against a start with opposite spins. Warnings about magnetism can come from those. There is no zero-point, thermal, spin–orbit or added dispersion term.", "known_errors": "Against measured barriers of interstitials, r²SCAN missed 13 in covalent semiconductors, mostly silicon, by 0.11 eV on average (at worst 0.75 too low); 5 of H, Li and He in TiO₂, SnO₂ and In₂O₃ by 0.42 eV on average (at worst 1.15 too low); and 10 loosely measured ones, most in nitrides, by 0.43 eV on average (at worst 1.15 too low). HSE06 did about as well. None was of a halogen or in HfO₂, ZrO₂ or Al₂O₃, and a measured barrier can include trapping or be along a harder direction. The search can miss a lower form or path. A second one, with other random starts and twice the effort, moved 3 of 97 barriers by over 0.1 eV. VASP, on the same structures, came within 0.02 eV of 18 r²SCAN barriers of closed-shell defects in hosts with a gap, on average, and 0.11 at worst.", "migration_barrier_eV": {"r2SCAN": 0.47, "HSE06": 0.48}, "r2SCAN_barrier_is_for_travel": "along [0 0 1]", "directions": {"about": "These are r²SCAN's as relaxed, and those by extent count from form A. Directions and planes are in the conventional cell, and stand for their equivalents, which together may span more dimensions than one path does. All but the lowest had a lighter search, and so are upper bounds.", "r2SCAN_barriers_by_extent_of_travel_eV": {"along [0 0 1]": 0.47}}, "path": {"about": "Structures and energies here are r²SCAN's as relaxed, before the final single points, and energies count from form A. A letter stands for all of a form's copies by symmetry, and a hop may be taken either way. Up to five of the lowest forms are listed, with those on the path. Other atoms than those named may lie well off their sites.", "forms": {"A": {"r2SCAN_energy_eV": 0.0, "is": "Zn between the sites. Nearest to the guest are 2 O at 2.51 to 2.55 Å, 2 N at 2.73 Å, 4 Si at 2.90 to 2.98 Å, 4 N at 2.93 to 2.99 Å and 1 O at 2.95 Å."}, "B": {"r2SCAN_energy_eV": 2.19, "is": "Zn between the sites. Nearest to the guest are 3 N at 1.92 to 2.07 Å."}, "C": {"r2SCAN_energy_eV": 2.25, "is": "Zn 0.5 Å from a site of Si, with a displaced Si atom 2.7 Å from it. Nearest to the guest are 3 N at 1.82 to 1.95 Å and 1 O at 2.26 Å."}, "D": {"r2SCAN_energy_eV": 2.67, "is": "Zn between the sites. Nearest to the guest are 1 N at 1.89 Å, 2 O at 2.08 to 2.09 Å and 1 N at 2.15 Å."}}, "hops": [{"hop": 1, "between": ["A", "A"], "largest_moves": "Zn by 2.7 Å", "r2SCAN_energies_along_it_eV": [0.0, 0.16, 0.33, 0.47, 0.37, 0.1, 0.0], "is_the_highest": true}], "a_sequence_of_hops_that_repeats": [1], "at_the_highest_saddle": "Nearest to the guest are 1 O at 2.26 Å, 1 O at 2.61 Å, 4 N at 2.72 to 2.73 Å and 2 Si at 2.78 Å."}, "r2SCAN_as_relaxed_by_sites_in_the_supercell_eV": {"80": 0.45, "240": 0.47, "80, for the larger cell's form and saddle": 0.45}, "structures": {"about": "The cells are the host's r²SCAN ones. The atoms are those within 4.5 Å of the guest, in Å from it, as r²SCAN relaxed them. The saddle needn't lie beside the lowest form.", "space_group": "Cmc2_1 (36)", "conventional_cell_ang": [[8.884, 0.0, 0.0], [0.0, 5.501, 0.0], [0.0, 0.0, 4.856]], "supercell_ang": [[8.884, 11.003, 0.0], [8.884, -11.003, 0.0], [8.884, 0.0, -14.568]], "lowest_form": ["Zn 0.00 0.00 0.00", "O 0.00 2.46 -0.48", "O 0.00 -1.09 2.31", "N 2.05 -1.56 -0.90", "N -2.05 -1.56 -0.90", "Si -2.89 -0.27 -0.11", "Si 2.89 -0.27 -0.11", "N -2.51 1.25 -0.86", "N 2.51 1.25 -0.86", "O 0.00 -1.08 -2.75", "Si -1.59 2.52 -0.12", "Si 1.59 2.52 -0.12", "N -2.53 -0.15 1.58", "N 2.53 -0.15 1.58", "Si -1.59 -1.39 2.36", "Si 1.60 -1.39 2.36", "O 0.00 -3.28 -0.37", "Si -1.59 -1.39 -2.55", "Si 1.59 -1.39 -2.55", "Si 1.59 -3.02 -0.11", "Si -1.58 -3.02 -0.11", "N -1.93 2.61 1.56", "N 1.93 2.61 1.56", "N 1.94 -2.88 1.57", "N -1.94 -2.88 1.57", "Si -2.87 1.38 2.32", "Si 2.87 1.38 2.32", "Si -2.87 1.39 -2.54", "Si 2.87 1.39 -2.54", "N -2.49 -0.12 -3.30", "N 2.49 -0.12 -3.30"], "highest_saddle": ["Zn 0.00 0.00 0.00", "O 0.00 2.14 0.73", "O 0.00 -1.64 -2.03", "N 2.53 1.00 0.17", "N -2.53 1.00 0.17", "N 2.03 -1.83 0.11", "N -2.03 -1.83 0.11", "Si -1.57 -1.67 -1.56", "Si 1.57 -1.67 -1.56", "Si -1.62 2.28 0.92", "Si 1.62 2.28 0.92", "Si 2.89 -0.54 0.90", "Si -2.89 -0.54 0.90", "O 0.00 -1.31 3.09", "N -2.48 -0.39 -2.28", "N 2.48 -0.39 -2.28", "Si -2.86 1.12 -1.53", "Si 2.86 1.12 -1.53", "N 2.50 -0.40 2.57", "N -2.50 -0.40 2.57", "O 0.00 -3.56 0.64", "Si 1.59 -3.30 0.89", "Si -1.59 -3.30 0.89", "N -1.94 2.36 -2.28", "N 1.94 2.36 -2.28", "Si -1.57 -1.64 3.33", "Si 1.57 -1.64 3.33", "N -1.97 2.37 2.59", "N 1.97 2.37 2.59", "N 2.00 3.75 0.14", "N -2.00 3.75 0.14", "N -2.02 -3.17 -2.31", "N 2.02 -3.17 -2.31", "Si -1.58 3.87 -1.52", "Si 1.58 3.87 -1.52"]}, "warnings_in_any_run_including_those_set_aside": {"cutoff_below_recommended": "The cutoff of 420 eV is below the recommended 500 eV.", "neb_end_point": "The first end point is at least 2.220 eV higher than another geometry on the same side of the energy maximum, so the barrier from this end point is underestimated.", "lost_moment": "An atom or the cell lost its initial magnetic moment."}, "run_times": ["a first look at one charge, with several r²SCAN relaxations side by side, in our DFT code (81 atoms): 145 s on 16 vCPUs (AMD EPYC).", "a stretch of the search, which is many r²SCAN relaxations and elastic bands, in our DFT code, 2 runs (81 to 241 atoms): 1,188 to 4,071 s each on 16 vCPUs (AMD EPYC).", "r²SCAN single point, in our DFT code, 2 runs (81 atoms): 13 to 26 s each on 16 vCPUs (AMD EPYC, Intel Xeon).", "r²SCAN single point, at the higher cutoff and on the finer mesh, in our DFT code, 2 runs (241 atoms): 41 to 53 s each on 16 vCPUs (AMD EPYC).", "relaxations in r²SCAN and then in HSE06, in our DFT code (81 atoms): 46 s on 16 vCPUs (AMD EPYC).", "elastic bands in r²SCAN and then in HSE06, with their ends' relaxations, in our DFT code (81 atoms): 229 s on 16 vCPUs (AMD EPYC).", "HSE06 single point, in our DFT code (81 atoms): 31 s on 16 vCPUs (AMD EPYC).", "r²SCAN single points that test a closed shell against spin-polarised states, in our DFT code (241 atoms): 140 s on 16 vCPUs (AMD EPYC).", "r²SCAN and HSE06 single points that test a closed shell against spin-polarised states, in our DFT code, 2 runs (81 atoms): 147 to 163 s each on 16 vCPUs (AMD EPYC)."]}